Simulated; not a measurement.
{"formula": "Sr2MgZn4Sn3", "space_group": "P-4m2", "property": "surface energy and work function", "of": {"face": "(1 0 0)", "terminations": ["SrMgZn2Sn, with SrZn2Sn2 at 2.26 Å beneath it as cut", "SrZn2Sn2, with SrMgZn2Sn at 2.26 Å beneath it as cut"]}, "method": {"name": "r²SCAN on a slab", "program": "dft", "known_error": "In our r²SCAN tests, work functions were 0.2 eV too low on average and up to 0.7 (37 faces of 16 crystals), and five elements' mean surface energies within 21% of measurement; compounds' are untested."}, "notes": ["The surface stress is rough: in our test on one face of a metal, it went from 0.8 to 1.9 N/m with the mesh and the thickness.", "The cut breaks 11.4 Sr–Zn (3.48 to 3.59 Å), 9.5 Sr–Sn (3.43 to 3.77 Å), 5.7 Zn–Sn (2.74 to 2.78 Å), 3.8 Mg–Sn (3.19 Å), 3.8 Zn–Zn (3.19 Å), 1.9 Mg–Zn (2.78 Å) and 1.9 Sr–Mg (3.77 Å) bonds per nm², for the two new faces together.", "The slab's two sides differ, so its energy and stress are their means, and any pair of numbers is in the order of the terminations.", "The slab is bare and stoichiometric. A learned potential (PET-OMat) chose its cut and starting positions, from which r²SCAN relaxed it, with its middle held. A reconstruction may have been missed, and no other thickness was tried.", "The values leave out spin–orbit coupling."], "values": {"mean_surface_energy_J_per_m2": 0.78, "work_function_eV": [3.68, 3.8], "mean_tensile_surface_stress_averaged_over_directions_N_per_m": 1.1, "outer_atoms_move_out_from_slab_middle_A": [{"Sr": -0.07, "Mg": 0.16, "Zn": {"least": -0.11, "greatest": 0.03}, "Sn": 0.21}, {"Sr": -0.05, "Zn": {"least": -0.13, "greatest": -0.01}, "Sn": {"least": -0.01, "greatest": 0.26}}]}, "structure": {"cell": {"a": 4.515, "c": 11.637}, "sites": [["Sr", "2g", 0, 0.5, 0.2596], ["Mg", "1a", 0, 0, 0], ["Zn", "1c", 0.5, 0.5, 0.5], ["Zn", "1d", 0, 0, 0.5], ["Zn", "2g", 0, 0.5, 0.8605], ["Sn", "1b", 0.5, 0.5, 0], ["Sn", "2g", 0, 0.5, 0.6331]], "relaxed_in": "r²SCAN", "starting_structure": "a calculated one from the Alexandria database", "slab": {"atoms": 30, "thickness_A": 13.5, "surface_cell": {"a": 4.51, "b": 11.64, "gamma": 90.0}}}, "ground_state": {"method": "r²SCAN", "program": "dft", "energy_above_hull_meV_per_atom": 42, "magnetic_order": "none"}, "run_times": {"this_property": ["The learned potential PET-OMat, first guess at the structure, which DFT may not use (10 atoms): 7 s on 4 vCPUs (Intel Xeon).", "The learned potential PET-OMat, screening and relaxations of candidate slabs, 3 runs (at most 112 atoms): from 29 s (1 face) to 4.7 min (13 faces) on 16 vCPUs (AMD EPYC), summing to 5.8 min.", "r²SCAN relaxation in a fixed cell, 4 runs (cell with vacuum): from 29 s (10 atoms, 64 k-points, 5 steps) to 93 s (30 atoms, 32 k-points, 5 steps) on 16 vCPUs, summing to 4.5 min.", "r²SCAN single point, 7 runs: from 14 s (10 atoms, 864 k-points) to 2.0 min (40 atoms, 45 k-points, cell with vacuum) on 16 vCPUs (Intel Xeon), summing to 7.6 min.", "r²SCAN single point (10 atoms, 144 k-points, cell with vacuum): 1.8 min on 4 vCPUs (Intel Xeon).", "Together these used 4.9 vCPU-hours.", "These runs were for 4 cuts of its faces together."]}}